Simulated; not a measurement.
{"formula": "GeS2", "space_group": "Fdd2", "property": "Seebeck coefficient against doping and temperature", "of": {"carriers": "electrons"}, "method": {"name": "Boltzmann equation at a constant relaxation time, on HSE06's bands with spin–orbit coupling, as our own script fitted them to its levels and r²SCAN's", "program": "The DFT code and BoltzTraP2 26.3.1", "known_error": "In our only tests with gaps over 1 eV in r²SCAN, on three oxides and TiCoSb, whose gaps reach 2.2 eV, it fell short of all 14 measured coefficients, typically by a third. Our checks add no k-points between the lines that a note describes, so a value can occasionally be off by several times what they show, above all where many bands cross near an edge, as in a supercell."}, "notes": ["Each mass is that of one parabolic band with as many electrons and the same conductivity or Seebeck coefficient.", "The values without an axis are for grains of all orientations side by side.", "While one sign of carrier conducts, the coefficient depends on how the relaxation time changes with energy, and not on its length. The second set of values has scattering in proportion to the density of states, which in doped crystals missed measurements by more, nearly always falling short, and sometimes had the wrong sign.", "Doping only moves the Fermi level in the static crystal's bands, which is crude at 10²¹ per cm³. Phonon drag and polarons are left out, and whether the crystal can be so doped or so heated isn't calculated.", "The remaining notes are on the crystal's structure and ground state.", "The gap in r²SCAN+rVV10 is typically 20 to 30% too narrow, by our tests."], "caution": "Some of these results are doubtful; see the notes after them.", "values": {"net_doping_per_cm3": [1e+18, 1e+19, 1e+20, 1e+21], "seebeck_coefficient_microvolt_per_K": {"300 K": [-619, -421, -227, -67], "600 K": [-698, -499, -303, -125], "900 K": [-744, -545, -348, -159]}, "seebeck_coefficient_with_scattering_by_density_of_states_microvolt_per_K": {"300 K": [-590, -394, -208, -48], "600 K": [-673, -475, -279, -94], "900 K": [-712, -514, -316, -124]}, "seebeck_coefficient_by_axis_microvolt_per_K": {"a": {"300 K": [-642, -444, -248, -83], "600 K": [-723, -525, -328, -144], "900 K": [-766, -568, -370, -175]}, "b": {"300 K": [-598, -399, -203, -33], "600 K": [-659, -460, -263, -83], "900 K": [-702, -504, -306, -123]}, "c": {"300 K": [-624, -426, -234, -70], "600 K": [-704, -506, -309, -124], "900 K": [-744, -546, -348, -155]}}, "conductivity_over_relaxation_time_1e18_per_ohm_m_s": {"300 K": [0.018, 0.18, 1.7, 14], "600 K": [0.016, 0.16, 1.6, 15], "900 K": [0.015, 0.15, 1.5, 14]}, "conductivity_over_relaxation_time_by_axis_1e18_per_ohm_m_s": {"a": {"300 K": [0.019, 0.19, 1.9, 21], "600 K": [0.02, 0.2, 2.1, 23], "900 K": [0.022, 0.22, 2.2, 23]}, "b": {"300 K": [0.022, 0.22, 2.0, 11], "600 K": [0.015, 0.15, 1.5, 10], "900 K": [0.012, 0.12, 1.2, 9.0]}, "c": {"300 K": [0.013, 0.13, 1.2, 12], "600 K": [0.012, 0.12, 1.2, 12], "900 K": [0.011, 0.11, 1.1, 11]}}, "fermi_level_above_the_conduction_band_bottom_eV": {"300 K": [-0.12, -0.06, 0.0, 0.13], "600 K": [-0.3, -0.18, -0.06, 0.11], "900 K": [-0.5, -0.32, -0.13, 0.09]}, "conductivity_mass_in_electron_masses": {"300 K": [1.6, 1.6, 1.6, 1.9], "600 K": [1.8, 1.8, 1.8, 1.9], "900 K": [1.9, 1.9, 1.9, 2.0]}, "seebeck_mass_in_electron_masses": {"300 K": [2.7, 2.6, 2.6, 2.3], "600 K": [2.4, 2.4, 2.4, 2.4], "900 K": [2.3, 2.3, 2.3, 2.2]}, "highest_power_factor_over_relaxation_time_1e10_W_per_m_K2_s": {"300 K": 9.7, "600 K": 23, "900 K": 36}, "doping_at_that_power_factor_per_cm3": {"300 K": 2e+20, "600 K": 9e+20, "900 K": 1e+21}, "seebeck_coefficient_at_that_power_factor_microvolt_per_K": {"300 K": -168, "600 K": -130, "900 K": -159}, "gap_of_these_bands_eV": 3.52}, "structure": {"cell": {"a": 11.762, "b": 22.524, "c": 6.885}, "sites": [["Ge", "8a", 0, 0, 0], ["Ge", "16b", 0.1243, 0.1124, 0.2664], ["S", "16b", 0.0497, 0.4258, 0.3032], ["S", "16b", 0.0595, 0.3716, 0.8175], ["S", "16b", 0.0908, 0.2712, 0.4115]], "relaxed_in": "r²SCAN+rVV10", "starting_structure": "a calculated one from the Materials Project"}, "ground_state": {"method": "r²SCAN+rVV10", "program": "dft", "energy_above_hull_meV_per_atom": 6, "magnetic_order": "none"}, "notes_on_the_results": {"notes": ["The bands are r²SCAN's, corrected by a fit to HSE06's own levels at 36 k-points. Near the edges the fit misses a point that is left out of it by about 5 meV, on average.", "The bands have a gap of 3.52 eV, against a gap of 2.75 eV in r²SCAN with spin–orbit coupling.", "Within 0.3 eV of their bottom, the conduction bands have minima at a point near k = (0, 0.47, 0.17) (4 valleys), at Γ (one valley, 0.15 eV higher) and at a point near k = (0.32, 0.01, 0.35) (4 valleys, 0.22 eV higher). Here k is in the reciprocal axes of the conventional cell. Valleys with a barrier of under 15 meV between them count as one. Where two bands cross, the interpolation can make the crossing look like a valley.", "The sums count the calculated bands' states within 1.2 eV of the band edges, with BoltzTraP2's limit on the Fermi function's argument (fd._FD_XMAX) set to 60. For the second set, our script finds the mean squared velocity at each energy in bins of 0.005 meV, on up to eight randomly shifted k-meshes.", "BoltzTraP2 interpolated the bands from 806 k-points that symmetry leaves distinct, and misses further points near the edges by about 1 meV. The crystal's lattice planes lie up to 11.3 Å apart, so each k-point near a band edge was put on a line of 16 across the zone, at right angles to those planes. As a check, the sums were repeated with lines of half as many, and with a Fourier series that is smoother from one line to the next, each time with other random shifts. That changes the given tables of Seebeck coefficients and conductivities by 2% or less, with a coefficient's size taken as at least 86 μV/K and at most 500.", "The highest power factor is sought among the dopings of 10¹⁷ to 10²¹ per cm³ that give the coefficient the carriers' own sign, and leave the Fermi level within 0.5 eV of the gap. At 900 K it is still rising at one of those limits.", "The remaining notes are on the crystal's structure and ground state.", "The crystal's relaxation began in space group Pc with 36 atoms in the primitive cell, and ended within 0.03 Å of the higher symmetry of space group Fdd2.", "The crystal lies 6 meV per atom above another structure of this formula, a measured one (COD 1528803) in space group I-42d."]}, "run_times": {"this_property": ["r²SCAN single point, 2 runs (18 atoms): 14 s (20 k-points) and 30 s (96 k-points) on 4 vCPUs (AMD EPYC).", "r²SCAN single point with band energies, 2 runs (18 atoms, 20 k-points): 13 s (bands at 37 k-points) and 17 s (bands at 55 k-points) on 16 vCPUs (AMD EPYC).", "r²SCAN single point with band energies (18 atoms, 20 k-points, bands at 20 k-points): 24 s on 4 vCPUs (AMD EPYC).", "r²SCAN+SOC single point with band energies, 7 runs (18 atoms, 20 k-points): from 21 s (bands at 20 k-points) to 66 s (bands at 27 k-points) on 16 vCPUs, summing to 5.0 min.", "Gaussian-process model of a hybrid's correction to the bands, 3 runs: 2 to 3 s each on 4 vCPUs (Intel Xeon), summing to 7 s.", "HSE06+SOC single point with band energies, 4 runs (18 atoms, 15 k-points, light settings): from 3.0 min (bands at 6 k-points) to 7.4 min (bands at 9 k-points) on 32 vCPUs (Intel Xeon), summing to 20 min.", "r²SCAN+SOC single point with band energies, 7 runs (18 atoms, 20 k-points): from 2.4 min (bands at 87 k-points) to 5.9 min (bands at 86 k-points) on 16 vCPUs (Intel Xeon), summing to 29 min.", "BoltzTraP2, band interpolation and Boltzmann transport, 3 runs (18 atoms, 36 bands): from 44 s (806 irreducible k-points) to 52 s (423 irreducible k-points) on 4 vCPUs (AMD EPYC), summing to 2.5 min.", "BoltzTraP2, band interpolation and search for valleys (18 atoms, 36 bands, 206 irreducible k-points): 6 s on 4 vCPUs (AMD EPYC).", "Together these used 20 vCPU-hours."]}}